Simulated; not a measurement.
{"formula": "Pd2CuAgAu4", "space_group": "P4/mmm", "property": "orbital make-up of the electronic states", "method": {"name": "r²SCAN, with Löwdin's projections of the states", "program": "our DFT code", "known_error": "In our tests on 61 crystals, our DFT code and VASP agreed within 0.05 eV on a centre and 1 point on a share nine times in ten, but another choice of orbitals often changes a share by 10 to 60% of itself, and typically moves a centre by 0.1 eV, or by 0.3 for an early metal's d and 0.7 for a metal's p."}, "notes": ["Our DFT code projects the states on free atoms' orbitals, made orthogonal by Löwdin's method, and our own script averages over energy, so counts and shares are approximate.", "A shell's centre is the mean energy of the middle 80% of its filled states, over all its element's atoms, and its marks are the means around their 10% and 90% points. Its count includes its share of the bonds, so a formally empty shell has one too.", "Energies are from the Fermi level, and states are counted down to −12 eV. A shell may have gaps between its marks, so its centre is a mean and needn't be a level. Weight in a distant band can pull a mark far out, and the centre too.", "Densities of states are of both spins, and are converged to about 5%, except beside narrow peaks and in dips. Those at the Fermi level are averaged over about 0.1 eV, so beside a steep edge they take in its tail.", "These states are calculated without spin–orbit coupling, which would split Au 5d."], "caution": "Some of these results are doubtful; see the notes after them.", "values": {"filled_shells": {"Pd 4d": {"electrons_per_atom": 9.5, "centre_eV": -2.22, "lower_mark_eV": -5.1, "upper_mark_eV": -0.9}, "Cu 3d": {"electrons_per_atom": 9.8, "centre_eV": -2.2, "lower_mark_eV": -3.9, "upper_mark_eV": -1.3}, "Ag 4d": {"electrons_per_atom": 9.8, "centre_eV": -4.45, "lower_mark_eV": -6.0, "upper_mark_eV": -2.5}, "Au 5d": {"electrons_per_atom": 9.8, "centre_eV": -4.27, "lower_mark_eV": -6.0, "upper_mark_eV": -1.8}}, "states_at_the_fermi_level_per_eV_per_atom": 0.31, "mean_states_per_eV_per_atom_in_ranges_from_the_fermi_level": {"−1.5 to 0 eV": 1.04, "−0.3 to 0 eV": 0.33, "0 to 0.3 eV": 0.29, "0 to 1.5 eV": 0.27}, "shares_at_the_fermi_level_percent": {"Pd 4d": 24, "Au 5d": 18, "Cu 3d": 4, "Ag 4d": 2, "the rest": 52}, "states_at_the_fermi_level_per_eV_per_atom_of_its_element": {"Pd 4d": 0.3, "Cu 3d": 0.1, "Ag 4d": 0.045, "Au 5d": 0.11}}, "structure": {"cell": {"a": 4.073, "c": 7.757}, "sites": [["Pd", "1a", 0, 0, 0], ["Pd", "1d", 0.5, 0.5, 0.5], ["Cu", "1b", 0, 0, 0.5], ["Ag", "1c", 0.5, 0.5, 0], ["Au", "4i", 0, 0.5, 0.2593]], "relaxed_in": "r²SCAN", "starting_structure": "a calculated one from the Alexandria database"}, "ground_state": {"method": "r²SCAN", "program": "our DFT code", "energy_above_hull_meV_per_atom": 14, "magnetic_order": "none"}, "notes_on_the_results": {"notes": ["Within 1.5 eV of the Fermi level the density of states, per eV and atom and averaged over about 0.1 eV, is highest (2.21) at −1.20 eV. Within 1.5 eV of the Fermi level it is lowest (0.23) at +0.75 eV.", "The rest of the states lies in shells that aren't named, such as most elements' outer s, or in no orbital, as between the atoms. At the Fermi level it is so large that the named shells are a poor description. Most metals' empty p shells aren't projected on, so their neighbours' counts and shares take in part of that weight.", "The remaining notes are on the crystal's structure and ground state.", "The crystal's relaxation began in space group P2/m with 8 atoms in the primitive cell, and ended within 0.03 Å of the higher symmetry of space group P4/mmm."]}, "run_times": {"this_property": ["Our DFT code, r²SCAN single point with density of states (8 atoms, 405 k-points, 2,304-point k-mesh for the density of states): 33 s on 16 vCPUs (AMD EPYC)."]}}